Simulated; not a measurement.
{"formula": "TlThBr5", "space_group": "Immm", "property": "Bader charges", "method": {"name": "r²SCAN+rVV10, with Bader's analysis of the density", "program": "our DFT code", "known_error": "In our tests on over 100 crystals, our DFT code's and VASP's mean charges of an element differed by 0.01 e in the median, and by about 0.3 e at most, in perchlorates, where our DFT code's match a calculation with all the electrons."}, "notes": ["A Bader charge is not an oxidation state: in a salt it's usually smaller, and in an alloy it also counts how the atoms share the space.", "Our own script averages the atoms' charges, and gives any maximum of the density on a bond between two like atoms of a non-metal or metalloid to those atoms.", "The values leave out spin–orbit coupling.", "The remaining notes are on the crystal's structure and ground state.", "Without spin–orbit coupling, the gap in r²SCAN+rVV10 of a halide of Tl or Pb is typically about 10% too narrow.", "With spin–orbit coupling a gap in r²SCAN+rVV10 is usually too narrow, so it needn't be nearer the real one than the gap without."], "structure": {"cell": {"a": 5.795, "b": 9.232, "c": 11.994}, "sites": [["Tl", "2a", 0, 0, 0], ["Th", "2c", 0.5, 0.5, 0], ["Br", "2d", 0.5, 0, 0.5], ["Br", "4h", 0, 0.3047, 0.5], ["Br", "4i", 0, 0, 0.2679]], "relaxed_in": "r²SCAN+rVV10", "starting_structure": "a calculated one from the Alexandria database"}, "values": {"mean_charges_e": {"Tl": 0.76, "Th": 2.46, "Br": -0.64}, "mean_basin_volumes_Å3": {"Tl": 35.0, "Th": 21.3, "Br": 42.3}}, "ground_state": {"method": "r²SCAN+rVV10", "program": "our DFT code", "energy_above_hull_meV_per_atom": 141, "magnetic_order": "none"}, "notes_on_the_results": {"notes": ["The basins leave out 16% of the cell, where the density is under 0.001 electrons per bohr³."]}, "run_times": {"this_property": ["Our DFT code, r²SCAN+rVV10 single point with Bader charges (7 atoms, 144 k-points): 16 s on 4 vCPUs (AMD EPYC)."]}}